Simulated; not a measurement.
{"material": "amorphous Ge₀.₉Al₀.₁O₁.₉₅ on InAs", "family": "amorphous insulators on silicon, germanium and other cubic channels", "design": {"channel": "InAs", "host": "Ge", "guest": "Al", "share": 0.1, "nitrogen": 0}, "what": "one periodic stack of amorphous Ge₀.₉Al₀.₁O₁.₉₅ and InAs(001), with two interfaces", "formula": "Al6In48As40Ge52O125", "method": "A stack is periodic, with two abrupt interfaces on InAs(001), and has no native oxide, interlayer, hydrogen or fixed charge. Both of the channel's faces end in In. The insulator has just enough extra anions to take the electrons of the faces' cut bonds. The insulator was melted and quenched between the faces by the learned potential PET-MAD, with every mass set to 25 u, under restraints that keep the channel whole, its back bonds free of anions, the anions apart and the film unpolarised. Then r²SCAN relaxed it for up to about eight steps at one k-point, with the channel's inner planes held, and lined up the two sides by the potentials at their atoms. The insulator's edges are medians over 6 cells of the glass alone, which PET-MAD quenched and r²SCAN relaxed. They are from PBE0 with 1/ε∞ of exact exchange, in one snapshot of PET-MAD's zero-point and 300 K vibrations. The channel's edges are HSE06's at r²SCAN's lattice, with the valence edge raised as spin–orbit coupling raises r²SCAN's. The code is our DFT code, but for the channel's lattice and spin–orbit shift and the glass's ε∞, which are VASP's.", "check_against_measurements": {"summary": "This method failed its check, against internal photoemission from one group on 12 channels and photoemission from seven groups on silicon. Between channels, a change in the insulator's conduction edge over the channel's valence edge was 0.68 eV off (root mean square), where 0.5 was allowed and predicting no change gives 0.70. A change of insulator was 0.69 eV off for electrons, against 0.64, and 0.87 for holes, against 0.92. Without silica, both were about twice as far off as predicting no change. Against internal photoemission, the conduction edges of insulators other than silica lay 0.5 eV too low on silicon, on average, and 0.5 eV too high on germanium. Barriers for holes were 0.7 eV too high on average, and Al₂O₃'s and HfO₂'s on silicon 0.9 to 2.3 eV too high. Nine of the alloy channels weren't compared, SiGe among them. The channel's gap, which the barrier for electrons subtracts, is unchecked, as are the density, the permittivity and the bonds.", "properties": {}}, "caveats": ["The potential feels no long-range field, and it sets where the ions near the interface end up, and so the interface's dipole. Melting eight pairs again in r²SCAN moved their mean barriers by up to 0.7 eV, and the standard errors leave that out.", "A stack has a gap if r²SCAN gives it over 0.3 eV at its one k-point. The others are averaged in, and the mean is unsound if they are the majority.", "By our own rule, a cell is partly crystallised if its cations' strongest Bragg peak is over half a perfect crystal's. Glassy ones have 0.15 to 0.4 of it, and some lie between.", "The hybrid's gaps of these glasses can miss those of real films by about 2 eV either way. Silica's is 9.9 eV against a measured 8.9 (Afanas'ev and Stesmans, 2000)."], "this_stack": {"electron_barrier_ev": 2.086, "hole_barrier_ev": 4.436, "r2scan_gap_at_one_k_point_ev": 1.006}, "mean_of_all_stacks": {"electron_barrier_ev": 2.31, "hole_barrier_ev": 4.208, "percent_with_a_gap": 80.0}, "partly_crystallised": false, "strongest_bragg_peak_of_the_cations": 0.141, "mean_atom_of_the_channel_faces": {"bonds_to_insulator_anions": 2.562, "bonds_to_insulator_cations": 0.438, "bonds_along_the_face": 0.0, "share_with_under_four_bonds": 0.0}, "largest_force_left_ev_angstrom": 0.08, "quench_ps": 14.4, "structure_from_learned_potential": {"lattice_angstrom": [[12.219, 0.0, 0.0], [0.0, 12.219, 0.0], [0.0, 0.0, 34.559]], "sites_fractional": [["In", 0.0236, 0.0469, 0.4476], ["In", 0.2707, 0.2476, 0.441], ["In", 0.0236, 0.5229, 0.4337], ["In", 0.2601, 0.7808, 0.4283], ["In", 0.4727, 0.0447, 0.4523], ["In", 0.7441, 0.2373, 0.4461], ["In", 0.4768, 0.4929, 0.4461], ["In", 0.7695, 0.7905, 0.4404], ["As", 0.1369, 0.3743, 0.3968], ["As", 0.3835, 0.1329, 0.3907], ["As", 0.1097, 0.8963, 0.3967], ["As", 0.3832, 0.6307, 0.3958], ["As", 0.6242, 0.3809, 0.4036], ["As", 0.8784, 0.1356, 0.3981], ["As", 0.62, 0.8979, 0.4024], ["As", 0.871, 0.6316, 0.3974], ["In", 0.0046, 0.2562, 0.3534], ["In", 0.251, 0.0034, 0.3526], ["In", 0.9988, 0.7525, 0.3532], ["In", 0.2547, 0.5036, 0.3532], ["In", 0.5109, 0.2613, 0.3527], ["In", 0.753, 0.0027, 0.3548], ["In", 0.515, 0.7601, 0.355], ["In", 0.7489, 0.5009, 0.3549], ["As", 0.125, 0.125, 0.3094], ["As", 0.375, 0.375, 0.3094], ["As", 0.125, 0.625, 0.3094], ["As", 0.375, 0.875, 0.3094], ["As", 0.625, 0.125, 0.3094], ["As", 0.875, 0.375, 0.3094], ["As", 0.625, 0.625, 0.3094], ["As", 0.875, 0.875, 0.3094], ["In", 0.0, 0.0, 0.2652], ["In", 0.25, 0.25, 0.2652], ["In", 0.0, 0.5, 0.2652], ["In", 0.25, 0.75, 0.2652], ["In", 0.5, 0.0, 0.2652], ["In", 0.75, 0.25, 0.2652], ["In", 0.5, 0.5, 0.2652], ["In", 0.75, 0.75, 0.2652], ["As", 0.125, 0.375, 0.221], ["As", 0.375, 0.125, 0.221], ["As", 0.125, 0.875, 0.221], ["As", 0.375, 0.625, 0.221], ["As", 0.625, 0.375, 0.221], ["As", 0.875, 0.125, 0.221], ["As", 0.625, 0.875, 0.221], ["As", 0.875, 0.625, 0.221], ["In", 0.0, 0.25, 0.1768], ["In", 0.25, 0.0, 0.1768], ["In", 0.0, 0.75, 0.1768], ["In", 0.25, 0.5, 0.1768], ["In", 0.5, 0.25, 0.1768], ["In", 0.75, 0.0, 0.1768], ["In", 0.5, 0.75, 0.1768], ["In", 0.75, 0.5, 0.1768], ["As", 0.125, 0.125, 0.1326], ["As", 0.375, 0.375, 0.1326], ["As", 0.125, 0.625, 0.1326], ["As", 0.375, 0.875, 0.1326], ["As", 0.625, 0.125, 0.1326], ["As", 0.875, 0.375, 0.1326], ["As", 0.625, 0.625, 0.1326], ["As", 0.875, 0.875, 0.1326], ["In", 0.0031, 0.9992, 0.091], ["In", 0.2476, 0.2557, 0.0889], ["In", 0.9976, 0.5082, 0.0866], ["In", 0.2498, 0.7483, 0.0882], ["In", 0.495, 0.0037, 0.0899], ["In", 0.7363, 0.2648, 0.0896], ["In", 0.5038, 0.5032, 0.0857], ["In", 0.7539, 0.7427, 0.089], ["As", 0.1422, 0.3921, 0.0436], ["As", 0.3673, 0.1253, 0.0457], ["As", 0.1323, 0.8858, 0.0458], ["As", 0.3682, 0.6183, 0.0413], ["As", 0.6361, 0.3877, 0.0366], ["As", 0.8703, 0.1321, 0.0556], ["As", 0.6149, 0.8694, 0.0493], ["As", 0.8561, 0.61, 0.042], ["In", 0.9974, 0.2551, 0.0163], ["In", 0.2368, 0.0211, 0.9972], ["In", 0.9735, 0.7708, 0.0194], ["In", 0.2825, 0.4826, 0.9869], ["In", 0.4924, 0.2544, 0.0063], ["In", 0.7408, 0.0086, 0.0157], ["In", 0.4735, 0.7695, 0.0045], ["In", 0.7682, 0.4237, 0.9698], ["O", 0.9801, 0.7621, 0.9574], ["Ge", 0.1375, 0.064, 0.8547], ["Ge", 0.7524, 0.9516, 0.802], ["O", 0.606, 0.1433, 0.4678], ["O", 0.5617, 0.3385, 0.6125], ["O", 0.4146, 0.8234, 0.7779], ["O", 0.2993, 0.9728, 0.5298], ["O", 0.1659, 0.6123, 0.4519], ["Ge", 0.9149, 0.6295, 0.7274], ["Ge", 0.8562, 0.7965, 0.5194], ["Ge", 0.3762, 0.8782, 0.5042], ["O", 0.4361, 0.9992, 0.9182], ["O", 0.4592, 0.1823, 0.6857], ["O", 0.1179, 0.3222, 0.939], ["O", 0.9682, 0.4907, 0.5687], ["O", 0.8608, 0.222, 0.724], ["O", 0.9849, 0.3338, 0.7792], ["O", 0.6889, 0.0365, 0.9281], ["O", 0.2086, 0.181, 0.5466], ["Ge", 0.9191, 0.052, 0.6146], ["O", 0.4899, 0.4001, 0.8907], ["O", 0.4267, 0.7714, 0.5338], ["O", 0.8801, 0.5138, 0.7014], ["O", 0.844, 0.8714, 0.7775], ["O", 0.1673, 0.1973, 0.8325], ["O", 0.0651, 0.1056, 0.8952], ["Ge", 0.5002, 0.612, 0.6284], ["O", 0.6857, 0.0548, 0.5392], ["Ge", 0.1225, 0.0095, 0.7344], ["Ge", 0.6677, 0.9443, 0.6116], ["O", 0.3957, 0.371, 0.7342], ["Ge", 0.4639, 0.2914, 0.5795], ["O", 0.2295, 0.3837, 0.6481], ["Ge", 0.0114, 0.4225, 0.9429], ["O", 0.5109, 0.9464, 0.5022], ["O", 0.5568, 0.215, 0.758], ["Ge", 0.1585, 0.6572, 0.7159], ["O", 0.249, 0.7593, 0.7317], ["O", 0.8615, 0.5953, 0.6264], ["O", 0.2909, 0.4113, 0.8482], ["O", 0.7834, 0.0906, 0.7933], ["Ge", 0.3229, 0.6527, 0.8983], ["Ge", 0.4994, 0.9153, 0.8091], ["O", 0.3865, 0.2548, 0.8091], ["Ge", 0.4082, 0.8681, 0.9336], ["O", 0.0858, 0.2917, 0.7051], ["O", 0.5057, 0.8417, 0.8527], ["O", 0.5981, 0.3725, 0.6958], ["O", 0.3859, 0.3996, 0.5588], ["Ge", 0.8711, 0.8556, 0.9473], ["O", 0.3455, 0.2249, 0.8908], ["O", 0.7476, 0.7877, 0.9382], ["Ge", 0.0868, 0.8121, 0.8432], ["O", 0.3808, 0.3535, 0.9686], ["Ge", 0.3007, 0.4232, 0.5199], ["Ge", 0.9555, 0.5967, 0.8107], ["Al", 0.3284, 0.0814, 0.9052], ["Al", 0.6313, 0.9253, 0.5284], ["O", 0.9233, 0.8935, 0.5474], ["O", 0.6508, 0.1447, 0.9958], ["O", 0.888, 0.4074, 0.916], ["O", 0.4959, 0.6018, 0.5783], ["O", 0.7054, 0.5624, 0.9479], ["O", 0.325, 0.5784, 0.9398], ["O", 0.3481, 0.3891, 0.4735], ["O", 0.4545, 0.5976, 0.7379], ["Ge", 0.2365, 0.1667, 0.5955], ["O", 0.7223, 0.8349, 0.503], ["O", 0.6731, 0.1243, 0.6943], ["O", 0.3465, 0.1394, 0.4828], ["O", 0.9368, 0.4021, 0.9879], ["O", 0.1623, 0.4017, 0.5281], ["O", 0.2226, 0.6113, 0.6204], ["O", 0.068, 0.5517, 0.9383], ["O", 0.5177, 0.2137, 0.9432], ["O", 0.0869, 0.1289, 0.9893], ["Ge", 0.4523, 0.6338, 0.5321], ["O", 0.243, 0.0303, 0.6101], ["O", 0.8964, 0.0603, 0.4879], ["Ge", 0.5516, 0.8293, 0.6774], ["O", 0.4882, 0.4635, 0.8048], ["O", 0.9106, 0.7757, 0.4734], ["O", 0.0542, 0.1187, 0.7561], ["O", 0.897, 0.9525, 0.9129], ["O", 0.8661, 0.9041, 0.9955], ["O", 0.2214, 0.6106, 0.8657], ["O", 0.0764, 0.5116, 0.8169], ["Ge", 0.2728, 0.5166, 0.6542], ["Ge", 0.652, 0.1623, 0.9453], ["O", 0.8837, 0.1542, 0.6485], ["Ge", 0.6436, 0.1747, 0.5173], ["O", 0.5896, 0.7716, 0.7223], ["O", 0.2827, 0.5429, 0.7828], ["O", 0.7416, 0.9338, 0.8511], ["O", 0.7412, 0.2718, 0.5044], ["O", 0.7956, 0.1502, 0.8736], ["Ge", 0.2121, 0.5246, 0.826], ["Ge", 0.7526, 0.6583, 0.915], ["O", 0.596, 0.1707, 0.8367], ["O", 0.0896, 0.7693, 0.8905], ["Ge", 0.2881, 0.2618, 0.8448], ["O", 0.2333, 0.9754, 0.7657], ["O", 0.2089, 0.784, 0.8155], ["O", 0.1465, 0.1543, 0.4668], ["O", 0.7367, 0.2766, 0.9322], ["O", 0.2037, 0.8345, 0.6409], ["O", 0.5276, 0.2266, 0.5415], ["O", 0.3109, 0.5751, 0.5208], ["O", 0.8711, 0.7547, 0.7086], ["O", 0.5112, 0.7778, 0.9467], ["O", 0.0628, 0.9546, 0.8345], ["Ge", 0.4964, 0.1688, 0.8001], ["O", 0.6198, 0.9265, 0.7833], ["O", 0.526, 0.5742, 0.4957], ["O", 0.1234, 0.2088, 0.6251], ["O", 0.0022, 0.4126, 0.6417], ["O", 0.4708, 0.7384, 0.6503], ["Ge", 0.5118, 0.713, 0.7576], ["O", 0.4335, 0.0396, 0.8064], ["O", 0.2369, 0.1059, 0.9434], ["Ge", 0.93, 0.6247, 0.5834], ["Ge", 0.1027, 0.321, 0.6557], ["Al", 0.4308, 0.3136, 0.9225], ["O", 0.4897, 0.9559, 0.6895], ["O", 0.885, 0.6473, 0.8978], ["Al", 0.4441, 0.4666, 0.8518], ["O", 0.8818, 0.4955, 0.8361], ["O", 0.7683, 0.3169, 0.8148], ["O", 0.6661, 0.6626, 0.874], ["Ge", 0.5511, 0.0782, 0.6721], ["Ge", 0.736, 0.1851, 0.827], ["O", 0.7716, 0.3818, 0.6448], ["O", 0.966, 0.1053, 0.5707], ["O", 0.8433, 0.6804, 0.5489], ["Ge", 0.9, 0.8792, 0.7309], ["O", 0.3444, 0.8851, 0.9805], ["Ge", 0.6317, 0.411, 0.648], ["O", 0.0977, 0.998, 0.509], ["O", 0.6714, 0.8618, 0.654], ["O", 0.0167, 0.9642, 0.6352], ["Ge", 0.8778, 0.4747, 0.6525], ["Ge", 0.0418, 0.483, 0.5258], ["O", 0.2432, 0.5495, 0.7027], ["Ge", 0.5033, 0.2859, 0.7171], ["Al", 0.0127, 0.6742, 0.9174], ["Ge", 0.1293, 0.717, 0.6308], ["O", 0.0729, 0.6837, 0.6762], ["O", 0.583, 0.0592, 0.6234], ["O", 0.3225, 0.7938, 0.9013], ["O", 0.9397, 0.1991, 0.9418], ["O", 0.6178, 0.8678, 0.5744], ["O", 0.859, 0.6058, 0.7731], ["O", 0.3717, 0.8949, 0.4525], ["O", 0.9531, 0.2827, 0.86], ["O", 0.6242, 0.5545, 0.6434], ["O", 0.2434, 0.7836, 0.4918], ["Ge", 0.1956, 0.6541, 0.4988], ["O", 0.3676, 0.2176, 0.6061], ["O", 0.2678, 0.0201, 0.8656], ["Ge", 0.0916, 0.1714, 0.9396], ["O", 0.805, 0.9724, 0.6088], ["O", 0.0292, 0.7234, 0.5959], ["O", 0.0881, 0.6226, 0.5286], ["O", 0.8545, 0.9899, 0.705], ["Ge", 0.9059, 0.3613, 0.8208], ["O", 0.1777, 0.032, 0.6889], ["Ge", 0.9662, 0.0211, 0.5293], ["Ge", 0.8714, 0.2614, 0.9028], ["Ge", 0.9947, 0.2428, 0.7401], ["Ge", 0.2255, 0.0849, 0.5079], ["Ge", 0.8151, 0.1219, 0.6917], ["Ge", 0.2613, 0.8379, 0.773], ["Ge", 0.4064, 0.4846, 0.7644], ["Al", 0.7829, 0.009, 0.8909], ["O", 0.9696, 0.4563, 0.4848], ["O", 0.983, 0.7326, 0.8221], ["O", 0.052, 0.6283, 0.7476], ["O", 0.043, 0.8896, 0.7367], ["O", 0.413, 0.5121, 0.648], ["O", 0.5818, 0.6875, 0.8005], ["Ge", 0.5532, 0.705, 0.85], ["O", 0.4405, 0.6148, 0.8647], ["Ge", 0.1569, 0.9699, 0.6433]]}, "structure_after_r2scan": {"lattice_angstrom": [[12.219, 0.0, 0.0], [0.0, 12.219, 0.0], [0.0, 0.0, 34.559]], "sites_fractional": [["In", 0.0085, 0.0326, 0.4471], ["In", 0.2584, 0.2369, 0.4414], ["In", 0.0162, 0.5166, 0.4324], ["In", 0.2525, 0.7702, 0.4283], ["In", 0.4587, 0.0388, 0.4543], ["In", 0.7354, 0.2289, 0.4468], ["In", 0.4698, 0.4859, 0.4453], ["In", 0.7649, 0.7856, 0.4395], ["As", 0.1332, 0.3699, 0.397], ["As", 0.3779, 0.128, 0.3916], ["As", 0.1049, 0.8895, 0.3968], ["As", 0.3815, 0.6271, 0.3955], ["As", 0.6206, 0.3761, 0.4041], ["As", 0.8728, 0.134, 0.398], ["As", 0.617, 0.8968, 0.4028], ["As", 0.8655, 0.6277, 0.3969], ["In", 0.0015, 0.2531, 0.3536], ["In", 0.2466, 0.9991, 0.3531], ["In", 0.9951, 0.748, 0.353], ["In", 0.2518, 0.5002, 0.3535], ["In", 0.5064, 0.2565, 0.3534], ["In", 0.7496, 0.0, 0.3549], ["In", 0.5138, 0.7593, 0.3553], ["In", 0.7449, 0.4964, 0.3546], ["As", 0.125, 0.125, 0.3094], ["As", 0.375, 0.375, 0.3094], ["As", 0.125, 0.625, 0.3094], ["As", 0.375, 0.875, 0.3094], ["As", 0.625, 0.125, 0.3094], ["As", 0.875, 0.375, 0.3094], ["As", 0.625, 0.625, 0.3094], ["As", 0.875, 0.875, 0.3094], ["In", 0.0, 0.0, 0.2652], ["In", 0.25, 0.25, 0.2652], ["In", 0.0, 0.5, 0.2652], ["In", 0.25, 0.75, 0.2652], ["In", 0.5, 0.0, 0.2652], ["In", 0.75, 0.25, 0.2652], ["In", 0.5, 0.5, 0.2652], ["In", 0.75, 0.75, 0.2652], ["As", 0.125, 0.375, 0.221], ["As", 0.375, 0.125, 0.221], ["As", 0.125, 0.875, 0.221], ["As", 0.375, 0.625, 0.221], ["As", 0.625, 0.375, 0.221], ["As", 0.875, 0.125, 0.221], ["As", 0.625, 0.875, 0.221], ["As", 0.875, 0.625, 0.221], ["In", 0.0, 0.25, 0.1768], ["In", 0.25, 0.0, 0.1768], ["In", 0.0, 0.75, 0.1768], ["In", 0.25, 0.5, 0.1768], ["In", 0.5, 0.25, 0.1768], ["In", 0.75, 0.0, 0.1768], ["In", 0.5, 0.75, 0.1768], ["In", 0.75, 0.5, 0.1768], ["As", 0.125, 0.125, 0.1326], ["As", 0.375, 0.375, 0.1326], ["As", 0.125, 0.625, 0.1326], ["As", 0.375, 0.875, 0.1326], ["As", 0.625, 0.125, 0.1326], ["As", 0.875, 0.375, 0.1326], ["As", 0.625, 0.625, 0.1326], ["As", 0.875, 0.875, 0.1326], ["In", 0.0063, 0.9942, 0.0912], ["In", 0.2511, 0.2514, 0.0885], ["In", 0.9966, 0.5067, 0.0866], ["In", 0.2538, 0.7428, 0.088], ["In", 0.4983, 0.9996, 0.0895], ["In", 0.7387, 0.2607, 0.0888], ["In", 0.5045, 0.5001, 0.0857], ["In", 0.7578, 0.7382, 0.0887], ["As", 0.1427, 0.3876, 0.0428], ["As", 0.3628, 0.1128, 0.0448], ["As", 0.1283, 0.8729, 0.0451], ["As", 0.3692, 0.61, 0.0396], ["As", 0.6337, 0.3777, 0.0346], ["As", 0.8694, 0.1225, 0.0552], ["As", 0.6193, 0.8654, 0.0482], ["As", 0.8516, 0.5993, 0.0405], ["In", 0.0027, 0.2436, 0.0183], ["In", 0.2323, 0.0032, 0.9971], ["In", 0.9717, 0.7573, 0.0171], ["In", 0.2846, 0.4651, 0.9873], ["In", 0.4911, 0.2378, 0.0057], ["In", 0.7478, 0.9994, 0.0127], ["In", 0.4809, 0.7611, 0.0043], ["In", 0.7588, 0.3923, 0.9671], ["O", 0.9733, 0.734, 0.9545], ["Ge", 0.1174, 0.0293, 0.8546], ["Ge", 0.7265, 0.9168, 0.7999], ["O", 0.5985, 0.1314, 0.4678], ["O", 0.5462, 0.3098, 0.6122], ["O", 0.3921, 0.7882, 0.7761], ["O", 0.2818, 0.9598, 0.5287], ["O", 0.16, 0.6034, 0.4511], ["Ge", 0.8987, 0.5974, 0.7284], ["Ge", 0.8385, 0.7774, 0.5199], ["Ge", 0.3649, 0.867, 0.5046], ["O", 0.4233, 0.9694, 0.9137], ["O", 0.4375, 0.1466, 0.6846], ["O", 0.1007, 0.2851, 0.9336], ["O", 0.9559, 0.4697, 0.5659], ["O", 0.8399, 0.1878, 0.7253], ["O", 0.9646, 0.3071, 0.7783], ["O", 0.6755, 0.0048, 0.9284], ["O", 0.1854, 0.1629, 0.5473], ["Ge", 0.9025, 0.0314, 0.6144], ["O", 0.4686, 0.3615, 0.8873], ["O", 0.4167, 0.7604, 0.5344], ["O", 0.8656, 0.4848, 0.7004], ["O", 0.8241, 0.8395, 0.7771], ["O", 0.1434, 0.1635, 0.8329], ["O", 0.044, 0.0638, 0.8955], ["Ge", 0.479, 0.5844, 0.6278], ["O", 0.6792, 0.0384, 0.5389], ["Ge", 0.1027, 0.9816, 0.7322], ["Ge", 0.6508, 0.9106, 0.6128], ["O", 0.3668, 0.3332, 0.7326], ["Ge", 0.448, 0.2685, 0.5784], ["O", 0.2014, 0.3555, 0.6437], ["Ge", 0.0005, 0.3894, 0.9397], ["O", 0.4982, 0.9384, 0.5042], ["O", 0.5299, 0.1799, 0.7571], ["Ge", 0.1393, 0.6245, 0.7136], ["O", 0.2298, 0.728, 0.728], ["O", 0.8349, 0.5604, 0.6237], ["O", 0.2616, 0.3773, 0.8492], ["O", 0.7539, 0.0555, 0.7902], ["Ge", 0.3134, 0.6259, 0.8965], ["Ge", 0.4783, 0.8805, 0.8068], ["O", 0.3598, 0.22, 0.8089], ["Ge", 0.3988, 0.8416, 0.933], ["O", 0.0623, 0.2688, 0.7041], ["O", 0.4849, 0.8073, 0.8502], ["O", 0.5685, 0.3429, 0.6964], ["O", 0.3761, 0.3805, 0.5577], ["Ge", 0.8591, 0.8223, 0.9449], ["O", 0.3249, 0.1921, 0.8908], ["O", 0.7396, 0.7438, 0.9417], ["Ge", 0.0658, 0.7787, 0.8405], ["O", 0.3744, 0.3305, 0.9681], ["Ge", 0.2939, 0.4109, 0.5187], ["Ge", 0.9243, 0.5667, 0.8151], ["Al", 0.3106, 0.0477, 0.9036], ["Al", 0.6224, 0.9106, 0.5274], ["O", 0.8949, 0.8794, 0.549], ["O", 0.6469, 0.1298, 0.9934], ["O", 0.8756, 0.3725, 0.9139], ["O", 0.4887, 0.5861, 0.5777], ["O", 0.6878, 0.519, 0.939], ["O", 0.3028, 0.5371, 0.9337], ["O", 0.3414, 0.3806, 0.472], ["O", 0.4162, 0.5646, 0.7386], ["Ge", 0.2197, 0.1423, 0.5953], ["O", 0.7076, 0.8175, 0.5007], ["O", 0.6557, 0.1034, 0.6888], ["O", 0.3307, 0.1314, 0.4845], ["O", 0.9294, 0.3746, 0.9852], ["O", 0.1549, 0.3877, 0.5249], ["O", 0.197, 0.5837, 0.6167], ["O", 0.0574, 0.5175, 0.9334], ["O", 0.5012, 0.181, 0.9417], ["O", 0.075, 0.1101, 0.9893], ["Ge", 0.4443, 0.6233, 0.5321], ["O", 0.231, 0.0055, 0.6094], ["O", 0.8762, 0.0374, 0.4858], ["Ge", 0.5332, 0.7932, 0.678], ["O", 0.4484, 0.4376, 0.8042], ["O", 0.9015, 0.7627, 0.4749], ["O", 0.0378, 0.092, 0.7541], ["O", 0.8739, 0.9062, 0.9058], ["O", 0.8629, 0.8854, 0.9907], ["O", 0.2387, 0.5876, 0.8552], ["O", 0.0471, 0.4883, 0.8256], ["Ge", 0.2479, 0.4871, 0.6498], ["Ge", 0.6364, 0.1337, 0.9429], ["O", 0.8864, 0.1273, 0.6526], ["Ge", 0.6358, 0.1589, 0.5177], ["O", 0.5676, 0.7245, 0.7212], ["O", 0.2347, 0.4841, 0.7778], ["O", 0.708, 0.9036, 0.8489], ["O", 0.7322, 0.2583, 0.5057], ["O", 0.7758, 0.1125, 0.8707], ["Ge", 0.1864, 0.4881, 0.8251], ["Ge", 0.7422, 0.6247, 0.9124], ["O", 0.5724, 0.1377, 0.8356], ["O", 0.0838, 0.7255, 0.886], ["Ge", 0.2638, 0.2291, 0.8456], ["O", 0.2153, 0.9441, 0.7619], ["O", 0.181, 0.7498, 0.81], ["O", 0.1336, 0.1373, 0.4655], ["O", 0.718, 0.2471, 0.9269], ["O", 0.1839, 0.8067, 0.6372], ["O", 0.5153, 0.2044, 0.5411], ["O", 0.3034, 0.5626, 0.5208], ["O", 0.8533, 0.7218, 0.7091], ["O", 0.5032, 0.7516, 0.9449], ["O", 0.0443, 0.9213, 0.8327], ["Ge", 0.4709, 0.136, 0.7999], ["O", 0.5971, 0.8855, 0.7797], ["O", 0.5179, 0.5654, 0.4954], ["O", 0.1037, 0.176, 0.6249], ["O", 0.9748, 0.3771, 0.6384], ["O", 0.4455, 0.7083, 0.6508], ["Ge", 0.4871, 0.6735, 0.7574], ["O", 0.4125, 0.0043, 0.8041], ["O", 0.2176, 0.0689, 0.9413], ["Ge", 0.9067, 0.5975, 0.5821], ["Ge", 0.0773, 0.2899, 0.6542], ["Al", 0.4136, 0.2813, 0.9219], ["O", 0.4815, 0.9212, 0.6933], ["O", 0.8754, 0.6168, 0.8948], ["Al", 0.4187, 0.4403, 0.8525], ["O", 0.8472, 0.4596, 0.8355], ["O", 0.7454, 0.2791, 0.8111], ["O", 0.6673, 0.6501, 0.8693], ["Ge", 0.5321, 0.044, 0.6722], ["Ge", 0.7127, 0.1488, 0.8253], ["O", 0.7478, 0.3517, 0.6476], ["O", 0.9339, 0.0893, 0.5698], ["O", 0.8231, 0.658, 0.5475], ["Ge", 0.8778, 0.8487, 0.7303], ["O", 0.3443, 0.8674, 0.9804], ["Ge", 0.6081, 0.3817, 0.6494], ["O", 0.0764, 0.9857, 0.5098], ["O", 0.6512, 0.8162, 0.652], ["O", 0.0009, 0.9357, 0.6289], ["Ge", 0.8554, 0.4443, 0.652], ["Ge", 0.0335, 0.4682, 0.5238], ["O", 0.2225, 0.5177, 0.6986], ["Ge", 0.4769, 0.2511, 0.7165], ["Al", 0.0026, 0.6415, 0.9156], ["Ge", 0.1063, 0.6903, 0.6289], ["O", 0.0533, 0.6554, 0.6745], ["O", 0.5502, 0.0124, 0.6235], ["O", 0.3076, 0.7654, 0.9028], ["O", 0.9182, 0.1612, 0.9395], ["O", 0.6211, 0.8419, 0.5716], ["O", 0.8413, 0.5708, 0.7734], ["O", 0.3636, 0.886, 0.4528], ["O", 0.9298, 0.247, 0.8571], ["O", 0.5993, 0.525, 0.6454], ["O", 0.2365, 0.7709, 0.4917], ["Ge", 0.1878, 0.6415, 0.4986], ["O", 0.3503, 0.1954, 0.6045], ["O", 0.2496, 0.9882, 0.8635], ["Ge", 0.0705, 0.1374, 0.9387], ["O", 0.7773, 0.9688, 0.6201], ["O", 0.0015, 0.6988, 0.5959], ["O", 0.0796, 0.6076, 0.5279], ["O", 0.8199, 0.9551, 0.7051], ["Ge", 0.88, 0.328, 0.8191], ["O", 0.155, 0.003, 0.6863], ["Ge", 0.9424, 0.0036, 0.5286], ["Ge", 0.8526, 0.227, 0.9009], ["Ge", 0.9742, 0.2154, 0.7392], ["Ge", 0.2074, 0.0716, 0.5076], ["Ge", 0.7976, 0.091, 0.6909], ["Ge", 0.2399, 0.8062, 0.7695], ["Ge", 0.3688, 0.447, 0.763], ["Al", 0.7593, 0.973, 0.8886], ["O", 0.9623, 0.4431, 0.4823], ["O", 0.9552, 0.705, 0.8209], ["O", 0.0364, 0.5949, 0.7465], ["O", 0.0205, 0.8636, 0.7342], ["O", 0.3874, 0.4815, 0.6419], ["O", 0.5613, 0.6488, 0.7993], ["Ge", 0.5437, 0.6749, 0.849], ["O", 0.4418, 0.5841, 0.8689], ["Ge", 0.1394, 0.9427, 0.6402]]}, "definitions": "The barrier for holes is the channel's valence edge less the insulator's, and that for electrons is the insulator's conduction edge less the channel's. By our own rule, the glass's valence edge passes over one filled level for every 20 anions, which in oxides usually puts it 0.2 to 0.7 eV under the highest, and with nitrogen can put it further. Its conduction edge passes over up to as many empty levels that are spread over fewer than ten atoms.", "run_times": ["r²SCAN and HSE06 on the channel's crystal in our DFT code (8 atoms): 52 s on 16 vCPUs (AMD EPYC).", "melt, quench and vibrations of the glass with PET-MAD, 6 runs (115 atoms): 907 to 3,920 s each on 4 vCPUs (AMD EPYC, Intel Xeon).", "r²SCAN relaxation of the glass in our DFT code, 6 runs (115 atoms): 128 to 476 s each on 16 vCPUs (AMD EPYC, Intel Xeon).", "levels of the glass in our DFT code, once with HSE06 and twice with dielectric-dependent PBE0, 6 runs (115 atoms): 392 to 1,211 s each on 16 vCPUs (AMD EPYC).", "melt and quench of the insulator on the channel with PET-MAD, 10 runs (271 atoms): 634 to 6,049 s each on 16 vCPUs (AMD EPYC, Intel Xeon).", "r²SCAN relaxation of the stack in our DFT code, 10 runs (271 atoms): 343 to 614 s each on 16 vCPUs (AMD EPYC, Intel Xeon)."]}